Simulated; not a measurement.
{"property": "adsorption energy", "adsorbate": "CF3COOH", "adsorbate_name": "trifluoroacetic acid", "adsorbate_formula": "C2HF3O2", "surface": "bare NiSi(010), in the setting Pnma, whose b is the shortest axis", "series": ["Adsorption of the carboxylic acids, RCOOH, on bare NiSi(010), in the setting Pnma, whose b is the shortest axis, changing the group R", "Adsorption of CF3COOH on bare silicides and aluminides, changing the compound"], "definition": "The energy of the slab with one adsorbate, less those of the relaxed clean slab and the free adsorbate, so that a negative one means binding. It has no zero-point, thermal or spin–orbit term.", "method": "Plane-wave PAW DFT, with a dipole correction and Gaussian smearing of 0.2 eV, extrapolated to none. r²SCAN+rVV10 relaxed the slabs at a cutoff of 570 eV with a shifted 2×2 mesh, and their energies are single points with a shifted 3×3 mesh. rev-vdW-DF2 and vdW-DF2 each relaxed the lowest structure and its references again, with no search of its own (so a looser form may be lower in it) and with the slab scaled to its own lattice, at 510 eV (570 for vdW-DF2). The free adsorbate is in a box, at Γ with 0.01 eV of smearing. The DFT code's cutoffs are the middle of a smooth edge, and its single points have its search for lower electronic states. The slab's runs have no spin.", "slab": "The slab was cut from the bulk crystal, with 5 atomic layers. The lowest 2 are held at the bulk's places. Its cell has 40 Ni and 40 Si, and one adsorbate on one side, which is 0.89 per nm².", "search": "The learned potential PET-MAD with D3 and another learned potential proposed poses from 240 starts and 48 further moves. DFT took a few steps in 13 trials, and went on to relax 6. The search was for the whole molecule, and didn't look for its reactions, whose products may lie much lower. Starts were put in contact, so a barrier may lie between the gas and a structure here.", "known_errors": "This sort of face wasn't checked against measurements. On others r²SCAN+rVV10 mostly bound small adsorbates too strongly, with mean errors of 23% for atoms, radicals and CO on bare metals, 31% for other molecules there and 41% on bare conducting compounds. Against the RPA on its own structures, on Cu, Ru, Mo and TiN, r²SCAN+rVV10 bound molecules more strongly by 0.42 eV on average (44%, in 38 cases), and atoms and radicals by 0.45 eV (12%, in 17). rev-vdW-DF2 did so by 21% and 13%. In 70 random cases, two searches that were at least as thorough as this one differed by over 0.05 eV in five (by up to 1.2 eV, or about 50%), and in a sixth only one of them found a minimum with the molecule whole. So a lower structure is missed in a few per cent or more. In 25 cases, 1.3 to 2 times the area moved the energy by 0.02 eV on average (1%), and 0.19 at most. On ten metallic faces two more held layers moved CO's and O's energies by 0.06 eV on average (2%), and by 0.13 at most.", "notes": ["This five-layer slab takes a (1×2) distortion of up to 0.5 Å, which is calculated and not a measured one, and an adsorbate can change it.", "The energies here count from a higher, metastable form."], "adsorption_energy_eV": {"r²SCAN+rVV10": -2.36, "rev-vdW-DF2": -1.96, "vdW-DF2": -1.43}, "agreement": "The 3 functionals agree on the sign. They span 0.93 eV, or 39% of r²SCAN+rVV10's value.", "lower_product_from_another_start": {"about": "So in r²SCAN+rVV10 the whole adsorbate is at best metastable. The barrier to this wasn't calculated and may be high, and other products may lie lower.", "binding": "It is split into OH (bonded to the surface's Si) and C2F3O (bonded to the surface's Ni and Si). Within the adsorbate 1 C–O bond opened.", "energy_from_the_same_zero_eV": {"r²SCAN+rVV10": -3.32, "rev-vdW-DF2": -2.95, "vdW-DF2": -2.67}}, "log10_of_the_desorption_rate_per_s": {"about": "Only an estimate, which takes the binding energy for the barrier. Its prefactor of 1e16 per second is assumed, and could be off by two or three powers of ten. Each 0.1 eV of error in the energy is about another, and r²SCAN+rVV10 mostly binds too strongly, so the true rate is probably higher, and may lie outside the range. A reaction may come first.", "150 °C": {"r²SCAN+rVV10": -12, "range_over_the_functionals": [-12, -1]}, "300 °C": {"r²SCAN+rVV10": -5, "range_over_the_functionals": [-5, 3]}}, "in_r²SCAN+rVV10": {"geometry": {"about": "A bond here is a distance within 0.4 Å of the sum of two covalent radii, or 0.3 Å with H.", "binding": "1 of its O is bonded to 1 Si of the surface; 1 of its C is bonded to 1 Si of the surface; 1 of its O is bonded to 1 Ni of the surface.", "bonds_to_the_surface": {"adsorbate O (which had bonds to 1 C) to surface Si": {"ang": [1.69], "bond_index_ICOBI": [0.69]}, "adsorbate C (which had bonds to 1 C and 2 O) to surface Si": {"ang": [2.0], "bond_index_ICOBI": [0.72]}, "adsorbate O (which had bonds to 1 C and 1 H) to surface Ni": {"ang": [2.12], "bond_index_ICOBI": [0.15]}}, "height_of_its_lowest_O_over_the_outermost_Ni_and_Si_ang": 1.55, "its_most_changed_bonds_free_and_adsorbed_ang": {"C–O": [[1.194, 1.381], [1.335, 1.452]], "C–C": [[1.545, 1.527]], "C–F": [[1.326, 1.342], [1.34, 1.343], [1.34, 1.34]]}, "largest_move_in_the_slab_but_for_H_ang": {"Si": 0.22}, "shortest_distance_to_its_periodic_images_ang": 6.91}, "parts_of_the_energy_eV": {"straining_the_slab": 0.26, "straining_the_adsorbate": 3.06, "joining_the_two_in_those_shapes": -5.68}, "rVV10's_term_within_the_whole_eV": -0.38, "bader_charges_e": {"net_on_the_adsorbate's_atoms": -1.52, "at_its_closest_bonds_before_and_after": {"adsorbate O (which had bonds to 1 C)": [-1.18, -1.41], "adsorbate C (which had bonds to 1 C and 2 O)": [1.75, 0.53], "surface Si": [0.28, 1.0], "adsorbate O (which had bonds to 1 C and 1 H)": [-1.14, -1.11]}}, "dipole_of_the_free_adsorbate_debye": 2.21, "work_function_clean_and_covered_eV": [4.81, 4.94], "d_band_centre_of_the_clean_site_from_the_fermi_level_eV": {"Ni": -1.97}, "other_relaxed_structures": [{"binding": "1 of its O is bonded to 1 Si of the surface; 1 of its C is bonded to 1 Si of the surface; 1 of its O is bonded to 1 Ni of the surface. Within the slab 1 Ni–Si bond opened.", "closest_bonds": ["adsorbate O (which had bonds to 1 C) to surface Si, 1.70 Å", "adsorbate C (which had bonds to 1 C and 2 O) to surface Si, 2.02 Å"], "energy_from_the_same_zero_eV": -2.27}], "structure": {"about": "In Å, from the slab's nearest atom, with z along the outward normal.", "cell_ang": [[10.179, 0.0, 0.0], [0.0, 11.095, 0.0], [0.0, 0.0, 28.0]], "adsorbate": ["O 0.69 2.97 1.84", "C 1.46 1.77 1.58", "O 0.61 0.69 1.42", "C 2.31 1.49 2.82", "F 3.18 2.49 3.03", "F 1.55 1.37 3.93", "F 3.00 0.35 2.68", "H -0.14 2.72 2.28"], "nearest_atoms_of_the_slab": ["Si 0.00 0.00 0.00", "Si 2.35 2.41 -0.09", "Ni 0.72 4.04 0.01", "Ni 0.87 1.49 -1.66", "Ni 3.28 -1.52 -0.15", "Ni 0.76 -2.29 -0.22", "Si -2.61 2.54 -0.11", "Si 5.00 -0.12 -0.14", "Si 1.75 -0.72 -1.59", "Ni -1.73 -1.48 -0.13", "Ni -1.76 4.69 -0.21", "Ni -1.64 0.93 -1.45", "Si -0.68 3.15 -1.56", "Ni 3.29 4.59 -0.24", "Ni 3.40 0.87 -1.53", "Si -0.01 6.25 -0.12"]}}, "as_the_other_functionals_relaxed_it": {"rev-vdW-DF2": {"lattice_longer_by_percent": 0.9, "bond_from_its_O_to_Si_ang": 1.71, "clean_slab's_largest_move_from_r²SCAN+rVV10's_scaled_one_ang": 0.5}, "vdW-DF2": {"lattice_longer_by_percent": 4.0, "bond_from_its_O_to_Si_ang": 1.72, "clean_slab's_largest_move_from_r²SCAN+rVV10's_scaled_one_ang": 0.5}}, "orbital_levels_from_the_vacuum_eV": {"about": "An empty level within 1.2 eV of the vacuum is left out.", "r²SCAN+rVV10": {"free_adsorbate": {"highest_filled": -7.88, "lowest_empty": -2.14}}}, "runs_below": "They are those on the slab with its adsorbate, and any that ran out of memory. The references' had like inputs, and are left out with their warnings. The first steps were stopped after six on purpose, which the DFT code can call a failure.", "run_times": ["relaxations with a learned potential, and not DFT (88 atoms): 41 s on one shared H100.", "search for poses with the learned potential PET-MAD-S 1.6.0 and D3 (88 atoms): 967 s on 16 vCPUs (AMD EPYC).", "r²SCAN+rVV10 first steps from several poses in the DFT code, 4 runs (88 atoms): 625 to 1,695 s each on 8 vCPUs (AMD EPYC, Intel Xeon).", "r²SCAN+rVV10 relaxation, 5 runs (88 atoms): 171 to 708 s each on 8 vCPUs (AMD EPYC, Intel Xeon).", "run in the DFT code that needed more memory: 639 s on 8 vCPUs (Intel Xeon).", "r²SCAN+rVV10 single point (88 atoms): 1,085 s on 16 vCPUs (Intel Xeon).", "r²SCAN+rVV10 single point, 3 runs (88 atoms): 326 to 454 s each on 8 vCPUs (AMD EPYC).", "rev-vdW-DF2 relaxation, 2 runs (88 atoms): 147 to 229 s each on 8 vCPUs (AMD EPYC).", "rev-vdW-DF2 single point, 2 runs (88 atoms): 83 to 115 s each on 8 vCPUs (AMD EPYC).", "vdW-DF2 relaxation, 2 runs (88 atoms): 206 to 251 s each on 8 vCPUs (AMD EPYC).", "vdW-DF2 single point, 2 runs (88 atoms): 111 to 261 s each on 8 vCPUs (AMD EPYC, Intel Xeon)."]}